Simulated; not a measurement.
{"molecule": "W(NtBu)2", "what": "The cross section and rate for the ionisation of bis(tert-butylimido)tungsten by electrons, with its polarisability, in the gas", "formula": "C8H18N2W", "ligands": {"NtBu": "tert-butylimido"}, "about": "Each species is calculated as one molecule in vacuum, in its lowest form found. Molecules are chosen to fill series, and some have never been made.", "series": ["The ions of WX2 (X doubly bound), in the gas", "The ions of W(NtBu)2(NMe2)ₙ, in the gas"], "method": {"structure": "The lowest form found of the neutral, a singlet, from starts that the learned potential OrbMol-v2 proposed. It was relaxed in ωB97X-D3(BJ), in PySCF.", "cross_section": "The binary-encounter-Bethe (BEB) model of Kim and Rudd (Phys. Rev. A 50, 3954), a formula with no fitted constant, on the binding and kinetic energies of Hartree–Fock orbitals from PySCF 2.15.1. Those are in def2-TZVP. The level with the largest share (79%) of the orbital that ωB97X-D3(BJ)'s ion lacks is moved to ωB97M-V's vertical ionisation energy, as is any that lies above that, and the others keep Hartree–Fock's energies, which are often too deep. The rates depend strongly on those levels, so they're rougher than the peak. It's the total over all the ions that a collision gives, but leaves out excitation followed by autoionisation. Orbitals of like energies are listed together. Atoms beyond Ne have that basis uncontracted, and SBKJC core potentials, after Huo and Kim (Chem. Phys. Lett. 319, 576). Ionisation from those cores is left out.", "on_G₀W₀'s_levels": "The same sum, on ωB97X-D3(BJ)'s orbitals in that basis, with their binding energies from PySCF's G₀W₀ (density-fitted, by analytic continuation), and with no level moved. Each estimates a band of the photoelectron spectrum, without spin–orbit coupling, though beyond about 20 eV a real band often breaks up into satellites. Levels that DFT puts deeper than 40 eV only keep DFT's energies, and are marked so. A level's make-up is Löwdin's, in the free atoms' orbitals. Each spin has levels of its own, which only roughly stand for the ion's multiplets.", "dipole_and_polarisability": "ωB97M-V without its VV10 term, in PySCF, with all electrons in x2c-TZVPPall and diffuse functions. The polarisability is the electronic part alone, from the dipole in small static fields."}, "checks_against_measurements": ["On 1 measured peak cross section of a transition metal's compound, BEB on Hartree–Fock's levels is off by 0.30 Å² (2.0%), but that is too few to judge. BEB on G₀W₀'s levels is off by 9.7%.", "The rates, and the cross sections away from the peak, aren't checked.", "On 23 measured first photoelectron bands of transition metals' compounds (mostly closed shells), G₀W₀ is off by a mean of 0.25 eV (2.6%) and at most 0.7 eV, which passes the limit of 5% that was set beforehand. Their deeper levels aren't checked.", "On 16 measured polarisabilities (of hydrides, halides, three metallocenes and OsO4), ωB97M-V is off by a mean of 0.31 Å³ (3.6%), which passes the limit of 6% that was set beforehand, as do its trends. It had no case like this one, so this counts as unchecked."], "doubts": ["Some of these results are doubtful; see the notes after them."], "vertical_ionisation_energy_eV": {"ωB97M-V": 6.77, "PBE0-D3(BJ)": 6.51, "r²SCAN-D4": 6.46, "B2GP-PLYP-D3(BJ)": 6.7}, "Hartree–Fock_orbitals_[binding_eV,kinetic_eV,electrons]": [[8.3, 28.9, 2, "moved to the ionisation energy"], [9.9, 42.5, 2], [10.6, 40.4, 2], [11.0, 40.6, 4], [12.7, 34.9, 2], [13.2, 33.2, 6], [13.7, 38.9, 2], [13.9, 28.6, 4], [14.0, 36.1, 2], [14.8, 27.0, 8], [16.3, 27.4, 6], [16.6, 26.7, 2], [16.9, 32.8, 2], [17.2, 30.8, 2], [19.8, 43.0, 2], [20.2, 41.1, 2], [25.3, 34.8, 8], [26.7, 47.6, 4], [31.4, 43.1, 4], [53.7, 50.7, 2], [55.0, 49.1, 4], [94.7, 36.6, 2], [305.5, 435.9, 16], [423.0, 602.0, 4]], "BEB_cross_section_Å²": {"8 eV": 0.447, "10 eV": 1.16, "12 eV": 2.29, "15 eV": 4.94, "20 eV": 11.5, "30 eV": 21.0, "50 eV": 28.8, "70 eV": 30.4, "100 eV": 29.5, "200 eV": 23.4, "500 eV": 13.7, "1000 eV": 8.3}, "its_peak": {"eV": 74, "Å²": 30.4}, "BEB_rate_coefficient_for_Maxwellian_electrons_m³_per_s": {"kT = 2 eV": {"value": 1.6e-15, "with_the_methods'_highest_and_lowest_ionisation_energies": [1.6e-15, 1.8e-15]}, "kT = 3 eV": {"value": 8.6e-15, "with_the_methods'_highest_and_lowest_ionisation_energies": [8.6e-15, 9.5e-15]}, "kT = 5 eV": {"value": 4.6e-14, "with_the_methods'_highest_and_lowest_ionisation_energies": [4.6e-14, 4.8e-14]}, "kT = 10 eV": {"value": 2.2e-13, "with_the_methods'_highest_and_lowest_ionisation_energies": [2.2e-13, 2.2e-13]}}, "on_G₀W₀'s_levels": {"G₀W₀_levels_[binding_eV,kinetic_eV,electrons,make-up]": [[6.9, 26.8, 2, "48% W 6s, 42% W 5d"], [9.0, 44.3, 2, "65% N 2p"], [9.4, 42.7, 2, "53% N 2p, 25% W 5d"], [10.1, 42.1, 4, "42% N 2p, 29% W 5d"], [11.8, 35.8, 2, "63% C 2p, 26% H 1s"], [12.3, 33.8, 6, "59% C 2p, 28% H 1s"], [12.6, 39.9, 2, "42% C 2p, 24% H 1s"], [12.9, 36.8, 2, "44% C 2p, 26% H 1s"], [13.1, 29.3, 4, "57% C 2p, 41% H 1s"], [13.9, 27.6, 8, "57% C 2p, 34% H 1s"], [15.1, 28.3, 6, "65% C 2p, 23% H 1s"], [15.3, 27.5, 2, "63% C 2p, 25% H 1s"], [15.6, 32.6, 4, "50% C 2p"], [17.7, 43.1, 4, "26% C 2p, 21% H 1s"], [22.3, 35.6, 8, "47% C 2s, 32% H 1s"], [22.8, 48.3, 4, "32% N 2s, 24% C 2s"], [26.6, 43.4, 4, "46% C 2s, 24% N 2s"], [49.0, 49.7, 6, "97% W 5p", "DFT's"], [84.6, 37.1, 2, "96% W 5s", "DFT's"], [279.6, 435.5, 16, "99% C 1s", "DFT's"], [391.9, 601.3, 4, "100% N 1s", "DFT's"]], "BEB_cross_section_Å²": {"8 eV": 0.415, "10 eV": 1.33, "12 eV": 2.9, "15 eV": 6.68, "20 eV": 14.5, "30 eV": 25.1, "50 eV": 33.1, "70 eV": 34.6, "100 eV": 33.3, "200 eV": 26.1, "500 eV": 15.2, "1000 eV": 9.16}, "its_peak": {"eV": 70, "Å²": 34.6}, "BEB_rate_coefficient_for_Maxwellian_electrons_m³_per_s": {"kT = 2 eV": 1.9e-15, "kT = 3 eV": 1.1e-14, "kT = 5 eV": 5.7e-14, "kT = 10 eV": 2.6e-13}, "agreement": "Its first level, at 6.87 eV, is 2% above ωB97M-V's vertical ionisation energy without its spin–orbit shift. Its peak is 14% above that on Hartree–Fock's levels, and its rate at kT = 3 eV is 25% above theirs."}, "in_ωB97M-V": {"dipole_moment_D": 0.75, "mean_polarisability_Å³": 26.8}, "atoms_in_ωB97X-D3(BJ)_Å": "W 0.000 0.000 0.000; C 0.606 -2.907 -2.281; C -0.118 -2.981 -0.931; C -1.496 -3.634 -1.107; C 0.715 -3.763 0.093; N -0.330 -1.642 -0.426; H 1.602 -2.457 -2.162; H 0.728 -3.914 -2.710; H 0.033 -2.289 -2.989; H -2.033 -3.661 -0.146; H -2.103 -3.062 -1.825; H -1.391 -4.665 -1.479; H 1.690 -3.280 0.248; H 0.193 -3.799 1.062; H 0.883 -4.795 -0.254; C 3.737 1.621 -0.274; C 2.985 0.404 -0.833; C 2.979 0.442 -2.367; C 3.625 -0.892 -0.321; N 1.618 0.483 -0.365; H 3.262 2.554 -0.614; H 4.785 1.616 -0.614; H 3.725 1.607 0.826; H 4.008 0.399 -2.758; H 2.506 1.369 -2.724; H 2.411 -0.408 -2.772; H 4.683 -0.945 -0.621; H 3.103 -1.769 -0.731; H 3.567 -0.940 0.777", "notes_on_the_results": {"doubts": ["In ωB97M-V, W(NtBu)2 is a mixture of spins (⟨S²⟩ is 0.27, against 0.00 for a pure singlet), and no energy is corrected for that.", "In the reference determinant of B2GP-PLYP-D3(BJ), W(NtBu)2⁺ at the neutral's structure is a mixture of spins (⟨S²⟩ is 1.10, against 0.75 for a pure doublet), which makes B2GP-PLYP-D3(BJ) less sure."]}, "run_times": ["ωB97X-D3(BJ) relaxations of a neutral species, with its vibrations, and its single points in four functionals and with spin–orbit coupling, and its ions at that structure, its Hartree–Fock orbitals and its dipole in small fields, in PySCF (29 atoms): 4,399 s on 16 vCPUs (AMD EPYC).", "ωB97X-D3(BJ) single points of a neutral and its cation, with the neutral's Hartree–Fock orbitals and G0W0 levels, in PySCF (29 atoms): 686 s on 16 vCPUs (AMD EPYC)."]}